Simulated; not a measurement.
{"material": "ScNiSi on GaN(000-1)", "family": "contacts to nitride semiconductors", "design": {"semiconductor": "GaN", "face": "(000-1)", "contact": "ScNiSi"}, "name": "ScNiSi on GaN(000-1)", "semiconductor": "GaN", "semiconductor_face": "(000-1)", "contact": "ScNiSi", "contact_structure": "relaxed from COD 1523283", "contact_space_group": "Pnma", "spin": "none, so any magnetic order is left out", "terminating_element": null, "segregated_element": null, "method": "Periodic cells of alternating semiconductor and contact, each with two interfaces and its own orientation of the contact, which takes the strain. The learned potential PET-MAD chose each cell's endings and arrangement. Our DFT code then relaxed all but the semiconductor's middle in r²SCAN (PAW, 480 eV). A barrier joins r²SCAN's Fermi level to the bulk's HSE06 band edges through the electrostatic potential in that middle, with spin–orbit coupling in the valence edge. It is the named face's, and the interface energy is the mean of that face's and the opposite one's. The interface energy is against the bulk semiconductor and the strained contact, whose strain energy is the learned potential's, at the chemical potentials given, which are in the middle of any range that is left free, and against the pure element for any added atoms. That with no reservoir has each cell at the potentials that favour it least, of those that the two crystals allow. A relaxation has settled once its forces are under 0.12 eV/Å and the next step promises under 0.03 eV, or once they are under 0.35 eV/Å and two steps have gained under 0.03 eV.", "check_against_measurements": {"summary": "This method failed its comparison with measurements on such contacts. Against published electron barriers of 13 contacts on GaN and AlN, it was 1.16 eV off (root mean square), though studies of n-type and p-type layers differ by more than that among themselves. Within one study, the difference between two contacts was 1.00 eV off, which is worse than the 0.42 eV of predicting none. AlGaN₂, BN, most compounds and interface energies are unchecked. That comparison came before the search was made to favour stoichiometric faces, and a rerun of most of its cases was still worse than predicting none. The calculated gaps of GaN and AlN are 3.15 and 5.61 eV, against a measured 3.43 (Liu et al., MRS Proceedings) and 6.02 (Physical Review B 82, 075208, 2010). So these values are this method's, and aren't known to be a real contact's.", "properties": {}}, "notes": ["with one cell, the barrier is that of the arrangement found, and another search could give a different one", "on this polar face the barrier is rough, as the potential's slope in the semiconductor's middle is followed in a straight line to the face", "every interface is clean and at 0 K; the search lets the outer 3 to 4 Å of each crystal mix, which for a reactive metal can take up most or all of the contact, as that may be only 11 Å thick", "the search is short and can miss the lowest arrangement, and the barriers have no image lowering or band bending", "the k-mesh is shifted to leave out the zone's centre, so states at a band's very edge aren't sampled; a negative barrier means that the Fermi level lies in the band, and its size is rough", "VASP supplied the band edges' small steps from the k-mesh to the true extrema, and the spin–orbit shift", "in choosing the cells, any more or less N than a stoichiometric face has was priced at whichever end of the semiconductor's range of chemical potentials favours it least", "the search could add or remove outer atoms, so the element that meets the contact needn't be the one that usually ends this face"], "electron_barrier_eV": 0.74, "hole_barrier_eV": 2.41, "hse06_band_gap_eV": 3.15, "interface_energy_J_per_m2": 1.23, "interface_energy_with_no_reservoir_J_per_m2": 2.68, "values_are": "means over the cells", "cells_without_a_result": 0, "barrier_standard_error_eV": 0.27, "barrier_standard_error_is": "from the 0.27 eV by which such a contact's cells usually scatter", "chemical_potentials_against_the_elements_eV": {"Ga": -0.65, "N": -0.65, "Sc": -0.92, "Ni": -0.92, "Si": -0.92}, "cells": [{"contact_face": "(100)", "contact_strains_percent": [5.8, 5.8], "area_angstrom2": 61.6, "formula": "Ga60N63Ni16Sc21Si16", "electron_barrier_eV": 0.74, "hole_barrier_eV": 2.41, "interface_energy_J_per_m2": 1.23, "rough_electron_barrier_at_the_opposite_face_eV": 1.1, "depth_of_the_deepest_atom_whose_bonding_differs_from_the_bulks_angstrom": 5.5, "k_mesh": [4, 4, 1], "largest_force_eV_per_angstrom": 0.035, "relaxation_settled": true, "thickest_mixed_layer_angstrom": 0.0, "contact_atoms": 53, "contact_atoms_over_3.6_angstrom_from_the_semiconductors": 38, "structure_from_the_learned_potential": {"lattice_angstrom": [[6.377, 5.523, 0.0], [-7.971, 2.761, 0.0], [2.635, 2.085, 37.604]], "species": ["Sc", "Sc", "Sc", "Sc", "Ni", "Si", "Ni", "Ni", "Si", "Si", "Ni", "Si", "Sc", "Sc", "Sc", "Sc", "Sc", "N", "N", "N", "N", "N", "N", "N", "Ga", "Ga", "Ga", "Ga", "Ga", "Ga", "Ga", "N", "N", "N", "N", "N", "Ga", "N", "N", "Ga", "Ga", "Ga", "Ga", "Ga", "Ga", "Ga", "Ga", "Ga", "Ga", "N", "N", "N", "N", "N", "N", "N", "Ga", "Ga", "Ga", "Ga", "Ga", "Ga", "Ga", "N", "N", "N", "N", "N", "N", "N", "Ga", "Ga", "Ga", "Ga", "Ga", "Ga", "Ga", "N", "N", "N", "N", "N", "N", "N", "Ga", "Ga", "Ga", "Ga", "Ga", "Ga", "Ga", "N", "N", "N", "N", "N", "N", "N", "Ga", "Ga", "Ga", "Ga", "Ga", "Ga", "Ga", "N", "N", "N", "N", "N", "N", "N", "Ga", "Ga", "Ga", "Ga", "Ga", "Ga", "Ga", "N", "N", "N", "N", "N", "N", "N", "Ga", "Ga", "Ga", "Ga", "Ga", "Ga", "Ga", "N", "N", "N", "N", "N", "N", "N", "Sc", "Sc", "Sc", "Sc", "Si", "Si", "Ni", "Ni", "Si", "Si", "Ni", "Ni", "Sc", "Sc", "Sc", "Sc", "Ni", "Ni", "Si", "Si", "Si", "Si", "Ni", "Ni", "Sc", "Sc", "Sc", "Sc", "Ni", "Ni", "Si", "Si", "Si", "Si", "Ni", "Ni"], "cartesian_positions_angstrom": [[-8.101, 2.711, -15.968], [-4.483, 1.668, -15.854], [-4.99, 5.464, -15.795], [-1.192, 4.442, -15.757], [-5.856, 3.292, -14.281], [-0.292, 6.561, -14.275], [-2.664, 6.09, -14.189], [1.292, 4.719, -14.629], [0.488, 2.397, -14.487], [3.68, 5.126, -14.704], [-1.871, 1.896, -14.777], [-3.434, 3.769, -14.404], [-8.521, 2.961, -12.998], [-3.767, 1.454, -12.724], [-3.617, 5.18, -11.671], [-0.518, 5.219, -11.65], [1.058, 2.465, -11.576], [1.241, 6.134, -11.289], [-3.673, 3.132, -11.401], [-7.094, 3.196, -11.401], [-2.085, 0.563, -11.363], [-2.071, 5.992, -10.522], [2.739, 3.134, -10.607], [-0.436, 3.395, -10.511], [-0.576, -0.342, -10.398], [-5.422, 2.52, -10.74], [2.742, 5.083, -10.655], [-2.126, 2.425, -10.46], [-2.111, 5.997, -8.519], [2.718, 3.206, -8.559], [-0.408, 3.373, -8.465], [-2.265, 7.992, -8.534], [-5.457, 2.507, -8.829], [2.587, 5.173, -8.748], [-2.184, 2.44, -8.465], [1.161, 2.484, -7.648], [-7.002, 3.226, -7.76], [-3.651, 5.241, -7.652], [-0.452, 5.248, -7.7], [-2.311, 0.54, -7.822], [1.017, 6.157, -8.48], [-3.876, 3.226, -7.785], [-4.764, 2.722, -5.569], [-3.291, 5.519, -5.631], [-1.594, 2.737, -5.169], [-0.087, 5.502, -5.627], [0.134, -0.013, -5.512], [1.554, 2.727, -5.623], [3.23, 5.554, -5.594], [-6.29, 3.72, -4.811], [3.13, 3.688, -4.951], [-3.163, 3.702, -4.863], [-1.66, 6.408, -4.951], [-1.513, 0.9, -4.83], [0.002, 3.686, -4.935], [1.543, 6.388, -4.93], [-6.377, 3.682, -2.917], [3.188, 3.682, -2.917], [-3.188, 3.682, -2.917], [-1.594, 6.443, -2.917], [-1.594, 0.92, -2.917], [0.0, 3.682, -2.917], [1.594, 6.443, -2.917], [-4.783, 2.761, -2.277], [-3.188, 5.522, -2.277], [-1.594, 2.761, -2.277], [0.0, 5.522, -2.277], [0.0, 0.0, -2.277], [1.594, 2.761, -2.277], [3.188, 5.522, -2.277], [-4.783, 2.761, -0.32], [-3.188, 5.522, -0.32], [-1.594, 2.761, -0.32], [0.0, 5.522, -0.32], [0.0, 0.0, -0.32], [1.594, 2.761, -0.32], [3.188, 5.522, -0.32], [-6.377, 3.682, 0.32], [3.188, 3.682, 0.32], [-3.188, 3.682, 0.32], [-1.594, 6.443, 0.32], [-1.594, 0.92, 0.32], [0.0, 3.682, 0.32], [1.594, 6.443, 0.32], [-6.377, 3.682, 2.277], [3.188, 3.682, 2.277], [-3.188, 3.682, 2.277], [-1.594, 6.443, 2.277], [-1.594, 0.92, 2.277], [0.0, 3.682, 2.277], [1.594, 6.443, 2.277], [-4.783, 2.761, 2.917], [-3.188, 5.522, 2.917], [-1.594, 2.761, 2.917], [0.0, 5.522, 2.917], [0.0, 0.0, 2.917], [1.594, 2.761, 2.917], [3.188, 5.522, 2.917], [-4.782, 2.762, 4.864], [-3.185, 5.525, 4.863], [-1.595, 2.761, 4.863], [0.001, 5.532, 4.864], [0.007, 0.001, 4.863], [1.593, 2.765, 4.862], [3.183, 5.527, 4.864], [-6.372, 3.688, 5.516], [3.189, 3.684, 5.502], [-3.189, 3.683, 5.508], [-1.594, 6.447, 5.519], [-1.593, 0.914, 5.501], [-0.003, 3.689, 5.502], [1.591, 6.447, 5.53], [-0.016, 3.707, 7.438], [-1.584, 0.893, 7.436], [-6.354, 3.694, 7.46], [3.19, 3.688, 7.436], [-3.195, 3.674, 7.447], [-1.592, 6.454, 7.464], [1.581, 6.454, 7.485], [-7.942, 2.777, 8.108], [1.583, 2.796, 8.081], [-1.594, 2.734, 8.054], [-3.196, 5.521, 8.094], [3.186, 5.514, 8.101], [-4.773, 2.772, 8.143], [-0.019, 5.528, 8.137], [-7.842, 2.83, 10.047], [-1.598, 2.621, 9.959], [1.508, 2.865, 9.99], [-3.185, 5.48, 10.02], [3.158, 5.501, 10.029], [-4.732, 2.798, 10.114], [-0.076, 5.547, 10.097], [1.573, 6.438, 10.684], [-6.293, 3.814, 10.743], [-1.58, 0.814, 10.732], [-0.107, 3.683, 10.75], [-1.664, 6.501, 10.768], [3.21, 3.662, 10.842], [-3.086, 3.664, 10.752], [-5.467, 4.946, 12.409], [4.954, 4.703, 12.158], [-1.609, 3.851, 12.357], [1.577, 6.313, 12.748], [-3.259, 5.429, 14.087], [-6.479, 2.692, 14.086], [3.104, 4.557, 14.361], [-0.048, 1.773, 14.376], [-2.428, 1.318, 14.302], [0.751, 4.024, 14.315], [-4.085, 3.097, 14.066], [-0.806, 5.879, 14.06], [-5.499, 4.806, 15.612], [-2.33, 7.577, 15.563], [-1.767, 3.738, 15.634], [1.395, 6.494, 15.706], [0.746, 4.042, 16.817], [-2.453, 1.281, 16.813], [3.143, 4.495, 16.872], [-0.055, 1.729, 16.861], [-0.854, 5.884, 17.476], [-4.032, 3.114, 17.443], [-3.246, 5.423, 17.425], [-6.437, 2.668, 17.354], [5.33, 5.178, 18.658], [2.146, 2.421, 18.629], [-1.485, 3.379, 18.698], [1.718, 6.148, 18.737], [-0.874, 5.9, 20.013], [-4.048, 3.14, 19.934], [-3.261, 5.46, 19.894], [-6.454, 2.668, 19.894], [0.697, 4.074, 20.43], [-2.452, 1.308, 20.496], [3.088, 4.535, 20.602], [-0.05, 1.752, 20.475]]}, "structure_relaxed_in_r2scan": {"lattice_angstrom": [[6.377, 5.523, 0.0], [-7.971, 2.761, 0.0], [2.69, 2.068, 37.582]], "species": ["Sc", "Sc", "Sc", "Sc", "Ni", "Si", "Ni", "Ni", "Si", "Si", "Ni", "Si", "Sc", "Sc", "Sc", "Sc", "Sc", "N", "N", "N", "N", "N", "N", "N", "Ga", "Ga", "Ga", "Ga", "Ga", "Ga", "Ga", "N", "N", "N", "N", "N", "Ga", "N", "N", "Ga", "Ga", "Ga", "Ga", "Ga", "Ga", "Ga", "Ga", "Ga", "Ga", "N", "N", "N", "N", "N", "N", "N", "Ga", "Ga", "Ga", "Ga", "Ga", "Ga", "Ga", "N", "N", "N", "N", "N", "N", "N", "Ga", "Ga", "Ga", "Ga", "Ga", "Ga", "Ga", "N", "N", "N", "N", "N", "N", "N", "Ga", "Ga", "Ga", "Ga", "Ga", "Ga", "Ga", "N", "N", "N", "N", "N", "N", "N", "Ga", "Ga", "Ga", "Ga", "Ga", "Ga", "Ga", "N", "N", "N", "N", "N", "N", "N", "Ga", "Ga", "Ga", "Ga", "Ga", "Ga", "Ga", "N", "N", "N", "N", "N", "N", "N", "Ga", "Ga", "Ga", "Ga", "Ga", "Ga", "Ga", "N", "N", "N", "N", "N", "N", "N", "Sc", "Sc", "Sc", "Sc", "Si", "Si", "Ni", "Ni", "Si", "Si", "Ni", "Ni", "Sc", "Sc", "Sc", "Sc", "Ni", "Ni", "Si", "Si", "Si", "Si", "Ni", "Ni", "Sc", "Sc", "Sc", "Sc", "Ni", "Ni", "Si", "Si", "Si", "Si", "Ni", "Ni"], "cartesian_positions_angstrom": [[-8.151, 2.748, -15.958], [-4.523, 1.683, -15.809], [-5.073, 5.507, -15.767], [-1.228, 4.428, -15.742], [-5.918, 3.321, -14.27], [-0.352, 6.575, -14.267], [-2.704, 6.109, -14.225], [1.247, 4.751, -14.663], [0.428, 2.433, -14.469], [3.638, 5.159, -14.698], [-1.92, 1.94, -14.748], [-3.491, 3.816, -14.381], [-8.564, 2.965, -13.017], [-3.8, 1.467, -12.681], [-3.657, 5.193, -11.66], [-0.553, 5.218, -11.666], [1.031, 2.483, -11.588], [1.185, 6.157, -11.252], [-3.716, 3.156, -11.356], [-7.131, 3.22, -11.418], [-2.138, 0.592, -11.374], [-2.102, 5.99, -10.535], [2.707, 3.148, -10.602], [-0.463, 3.393, -10.512], [-0.626, -0.329, -10.433], [-5.469, 2.551, -10.71], [2.697, 5.095, -10.641], [-2.161, 2.433, -10.432], [-2.137, 6.025, -8.522], [2.691, 3.222, -8.551], [-0.427, 3.391, -8.46], [-2.312, 8.01, -8.589], [-5.506, 2.527, -8.801], [2.555, 5.188, -8.746], [-2.208, 2.446, -8.446], [1.135, 2.496, -7.644], [-7.078, 3.232, -7.762], [-3.67, 5.25, -7.654], [-0.484, 5.258, -7.7], [-2.324, 0.529, -7.82], [0.981, 6.17, -8.496], [-3.907, 3.236, -7.773], [-4.754, 2.728, -5.565], [-3.296, 5.519, -5.627], [-1.599, 2.735, -5.186], [-0.096, 5.503, -5.624], [0.129, -0.016, -5.536], [1.546, 2.713, -5.621], [3.239, 5.551, -5.593], [-6.288, 3.715, -4.798], [3.126, 3.684, -4.932], [-3.156, 3.712, -4.841], [-1.663, 6.405, -4.92], [-1.512, 0.907, -4.81], [-0.001, 3.685, -4.925], [1.547, 6.388, -4.917], [-6.377, 3.682, -2.917], [3.188, 3.682, -2.917], [-3.188, 3.682, -2.917], [-1.594, 6.443, -2.917], [-1.594, 0.92, -2.917], [0.0, 3.682, -2.917], [1.594, 6.443, -2.917], [-4.783, 2.761, -2.277], [-3.188, 5.522, -2.277], [-1.594, 2.761, -2.277], [0.0, 5.522, -2.277], [0.0, 0.0, -2.277], [1.594, 2.761, -2.277], [3.188, 5.522, -2.277], [-4.783, 2.761, -0.32], [-3.188, 5.522, -0.32], [-1.594, 2.761, -0.32], [0.0, 5.522, -0.32], [0.0, 0.0, -0.32], [1.594, 2.761, -0.32], [3.188, 5.522, -0.32], [-6.377, 3.682, 0.32], [3.188, 3.682, 0.32], [-3.188, 3.682, 0.32], [-1.594, 6.443, 0.32], [-1.594, 0.92, 0.32], [0.0, 3.682, 0.32], [1.594, 6.443, 0.32], [-6.377, 3.682, 2.277], [3.188, 3.682, 2.277], [-3.188, 3.682, 2.277], [-1.594, 6.443, 2.277], [-1.594, 0.92, 2.277], [0.0, 3.682, 2.277], [1.594, 6.443, 2.277], [-4.783, 2.761, 2.917], [-3.188, 5.522, 2.917], [-1.594, 2.761, 2.917], [0.0, 5.522, 2.917], [0.0, 0.0, 2.917], [1.594, 2.761, 2.917], [3.188, 5.522, 2.917], [-4.782, 2.76, 4.869], [-3.186, 5.523, 4.868], [-1.595, 2.758, 4.868], [-0.0, 5.528, 4.869], [0.006, -0.002, 4.868], [1.593, 2.763, 4.866], [3.183, 5.523, 4.868], [-6.371, 3.686, 5.511], [3.189, 3.681, 5.502], [-3.189, 3.681, 5.505], [-1.594, 6.445, 5.515], [-1.593, 0.911, 5.498], [-0.003, 3.686, 5.5], [1.592, 6.445, 5.524], [-0.014, 3.701, 7.445], [-1.587, 0.891, 7.444], [-6.354, 3.691, 7.465], [3.191, 3.684, 7.447], [-3.194, 3.673, 7.456], [-1.592, 6.449, 7.472], [1.582, 6.449, 7.488], [-7.943, 2.773, 8.096], [1.584, 2.79, 8.078], [-1.594, 2.732, 8.046], [-3.194, 5.518, 8.09], [3.184, 5.512, 8.098], [-4.773, 2.767, 8.132], [-0.016, 5.525, 8.128], [-7.851, 2.826, 10.048], [-1.598, 2.62, 9.964], [1.51, 2.854, 10.002], [-3.184, 5.478, 10.039], [3.161, 5.498, 10.047], [-4.736, 2.789, 10.12], [-0.074, 5.535, 10.108], [1.572, 6.433, 10.691], [-6.294, 3.804, 10.731], [-1.576, 0.812, 10.714], [-0.111, 3.674, 10.729], [-1.654, 6.505, 10.748], [3.204, 3.655, 10.815], [-3.089, 3.652, 10.729], [-5.455, 4.929, 12.43], [4.968, 4.698, 12.191], [-1.612, 3.829, 12.387], [1.546, 6.327, 12.767], [-3.254, 5.412, 14.002], [-6.497, 2.693, 14.182], [3.091, 4.535, 14.371], [-0.073, 1.769, 14.429], [-2.44, 1.316, 14.271], [0.739, 4.022, 14.299], [-4.106, 3.094, 14.085], [-0.824, 5.882, 14.08], [-5.486, 4.865, 15.61], [-2.399, 7.57, 15.568], [-1.78, 3.733, 15.637], [1.421, 6.464, 15.72], [0.735, 4.037, 16.805], [-2.429, 1.284, 16.779], [3.141, 4.5, 16.902], [-0.055, 1.741, 16.871], [-0.852, 5.88, 17.463], [-4.034, 3.113, 17.432], [-3.245, 5.419, 17.527], [-6.447, 2.667, 17.264], [5.338, 5.152, 18.656], [2.177, 2.407, 18.628], [-1.516, 3.399, 18.716], [1.711, 6.17, 18.745], [-0.854, 5.899, 20.018], [-4.04, 3.144, 19.935], [-3.262, 5.467, 19.947], [-6.458, 2.669, 19.892], [0.694, 4.052, 20.45], [-2.445, 1.306, 20.494], [3.078, 4.548, 20.599], [-0.046, 1.732, 20.467]]}}], "notes_on_the_results": {"notes": ["the search could add or remove atoms at the chemical potentials given, as if from a reservoir, and the interface energy includes what that gained; had the two crystals been their only source, with pure elements left over, the same cells would give 2.68 J/m², or less if those elements reacted in turn"]}, "run_times": ["structure search with the learned potential PET-MAD (176 atoms): 1,090 s on 16 vCPUs (AMD EPYC).", "r²SCAN relaxation in our DFT code (176 atoms): 298 s on 16 vCPUs (AMD EPYC).", "r²SCAN single point in our DFT code (176 atoms): 2,418 s on 16 vCPUs (Intel Xeon)."]}